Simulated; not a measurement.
{"formula": "Sc3Co", "space_group": "Pnma", "property": "relaxed structure and formation energy", "method": {"name": "r²SCAN", "program": "dft", "known_error": "On magnetic metals in our tests, it missed measured formation enthalpies by 0.08 eV per atom and volumes by 2% on average. Its competing phases and elements may have used one too. Put on one zero, their energies agreed within 0.13 meV per atom in nine of ten, but about one magnetic run in fifty ended in another state."}, "notes": ["A learned potential took the relaxation's first steps, and DFT finished it. No distortion of lower symmetry was looked for, except any that an order of spins or orbitals brings, so the crystal may be unstable against one.", "The hull is built from a list of measured and predicted phases of these elements, in the same method. Most of those were relaxed by a learned potential and then loosely by DFT, which in a few left the potential's cell as it was.", "In our tests the cohesive energies of 22 transition metals missed by 0.4 eV per atom on average, and a compound carries its elements' errors in proportion.", "The states at the Fermi level are averaged over about 0.1 eV.", "A label such as Sc1 counts that element's sites, in the structure's order.", "The relaxed crystal is itself among the listed phases, one from the Materials Project.", "r²SCAN puts the magnetic metals Cr, Fe and Co too low in energy beside many of their compounds, so one that has been made can seem unstable, most of all where that element is among its competing phases. In our tests, the formation energies of CoSb, Co₂P, Zr₂Co, HfCo₂, FeGe, FeSi and Cr₃Si lay about 0.1 to 0.2 eV per atom above measured ones, but those of Pt's alloys with Cr or Fe (CrPt₃, FePt, FePt₃ and Fe₃Pt) lay about as far below.", "r²SCAN can give a metal moments that are too large, or that the real one lacks, and can choose the wrong order."], "values": {"formation_energy_eV_per_atom": -0.12, "energy_above_hull_meV_per_atom": 27, "cohesive_energy_eV_per_atom": 4.32, "band_gap_eV": 0.0, "states_at_fermi_level_per_eV_per_atom": 1.07, "unenhanced_sommerfeld_coefficient_mJ_per_K2_per_mol_of_atoms": 2.52, "density_g_per_cm3": 3.95, "volume_Å3_per_atom": 20.35, "magnetic_order": "antiferromagnetic", "kind_of_order_is_decided_in_this_method": true, "net_moment_μB_per_formula_unit": 0.0, "dimensions_of_bonding": 3, "is_polar": false, "nearest_neighbours_Å": {"Sc–Co": 2.45}, "neighbours": {"Sc1": "2 Co at 2.56 Å (80° apart) and 12 Sc at 3.27 to 3.59 Å", "Sc2": "2 Co at 2.45 and 2.56 Å (139° apart) and 12 Sc at 3.19 to 3.66 Å", "Sc3": "3 Co (1 at 2.56, 1 at 2.66 and 1 at 2.95 Å) and 10 Sc at 3.17 to 3.37 Å", "Sc4": "3 Co (1 at 2.66, 1 at 2.67 and 1 at 3.05 Å, the nearest two 103° apart) and 11 Sc at 3.15 to 3.66 Å", "Co1": "8 Sc (6 at 2.45 to 2.66 and 2 at 3.05 Å)", "Co2": "8 Sc at 2.56 to 2.95 Å"}, "shortest_distances_of_other_pairs_Å": {"Co–Co": 3.28}, "lowest_mixture_of_other_formulas": [{"formula": "ScCo", "space_group": "Pm-3m", "share_of_atoms": 0.5, "formation_energy_eV_per_atom": -0.295, "structure_is_from": "the Materials Project"}, {"formula": "Sc", "share_of_atoms": 0.5}], "energy_above_that_mixture_meV_per_atom": 27}, "structure": {"cell": {"a": 12.928, "b": 8.638, "c": 5.83}, "sites": [["Sc", "4c", 0.1068, 0.25, 0.2122], ["Sc", "4c", 0.3544, 0.25, 0.4505], ["Sc", "8d", 0.0368, 0.0652, 0.741], ["Sc", "8d", 0.2133, 0.5677, 0.4031], ["Co", "4c", 0.1811, 0.25, 0.6188], ["Co", "4c", 0.4391, 0.25, 0.0528]], "relaxed_in": "r²SCAN", "before_relaxation": {"source": "a calculated one from the Materials Project", "space_group": "Pnma", "cell": {"a": 12.989, "b": 8.559, "c": 5.844}, "sites": [["Sc", "4c", 0.107, 0.25, 0.2111], ["Sc", "4c", 0.3543, 0.25, 0.4497], ["Sc", "8d", 0.0364, 0.0653, 0.7436], ["Sc", "8d", 0.2123, 0.5679, 0.4026], ["Co", "4c", 0.1805, 0.25, 0.6192], ["Co", "4c", 0.4402, 0.25, 0.0523]]}}, "notes_on_the_results": {"notes": ["The formation energy is relative to hcp Sc (ferromagnetic in r²SCAN, unlike the real metal; the moments lower it by about 40 meV per atom) and ferromagnetic fcc Co (lower in r²SCAN than its usual form).", "Another structure of this formula, one built by analogy with a form of Y₃Co, in space group P2_12_12_1, lies 11 meV per atom below the crystal. That structure has a formation energy of −0.131 eV per atom and 20.1 Å³ per atom, and is listed with 16 atoms in its primitive cell. On its own mesh of k-points, that structure's gap is zero in r²SCAN."]}, "run_times": {"relaxation_and_ground_state": ["The learned potential PET-OMat, first guess at the structure, which DFT may not use (32 atoms): 8 s on 4 vCPUs (Intel Xeon).", "r²SCAN single point (32 atoms, 16 k-points, spin-polarised): 3.3 min on 4 vCPUs (AMD EPYC).", "r²SCAN single point, 19 runs: from 24 s (32 atoms, 105 k-points, light settings) to 7.5 min (64 atoms, 48 k-points, spin-polarised, light settings) on 16 vCPUs (AMD EPYC), summing to 55 min.", "r²SCAN relaxation, 2 runs (32 atoms, 60 k-points, spin-polarised, 6 steps): 2.8 to 3.0 min each on 16 vCPUs (AMD EPYC).", "r²SCAN single point with band energies (32 atoms, 140 k-points, bands at 134 k-points, spin-polarised): 4.5 min on 16 vCPUs (AMD EPYC).", "Together these used 18 vCPU-hours."]}}